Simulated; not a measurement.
{"formula": "La2Se3", "space_group": "P-3m1", "property": "spin–orbit splittings at the band edges", "method": {"name": "r²SCAN with spin–orbit coupling", "program": "dft", "known_error": "In our tests on 11 semiconductors with no atom heavier than tellurium, r²SCAN's split-off energies were typically 5% under the measured ones (in Carrier and Wei, arXiv:cond-mat/0403409), while its gaps are usually too narrow, and its spin splittings have had only one test against measurement (Sakano et al., arXiv:1205.3005)."}, "notes": ["The bands, and so the gap, were made self-consistent with spin–orbit coupling, with no atom moved.", "The crystal has an inversion, which with time reversal keeps every level twofold, so no band's spins are split.", "The remaining notes are on the crystal's structure and ground state.", "The gap in r²SCAN+rVV10 is typically 20 to 30% too narrow, by our tests."], "caution": "Some of these results are doubtful; see the notes after them.", "values": {"r²SCAN_gap_without_the_coupling_eV": 2.16, "r²SCAN_gap_with_the_coupling_eV": 2.13, "valence_top_at": "Γ", "conduction_bottom_at": "M", "valence_spin_splitting_meV": 0, "valence_spin_splitting_coefficient_α_eV_Å": 0, "conduction_spin_splitting_meV": 0, "conduction_spin_splitting_coefficient_α_eV_Å": 0}, "measured": ["Measured on La2Se3 (I-43d): band gap 2.3 eV."], "structure": {"cell": {"a": 4.825, "c": 7.415}, "sites": [["La", "2d", "1/3", "2/3", 0.2368], ["Se", "1a", 0, 0, 0], ["Se", "2d", "1/3", "2/3", 0.6476]], "relaxed_in": "r²SCAN+rVV10", "starting_structure": "a calculated one from the Alexandria database"}, "ground_state": {"method": "r²SCAN+rVV10", "program": "dft", "energy_above_hull_meV_per_atom": 98, "magnetic_order": "none"}, "notes_on_the_results": {"notes": ["Without the coupling, the valence edge at Γ has three levels within 695 meV. With it, the second pair of levels there lies 604 meV lower than the first, and the third 905 meV lower. The closest fit to one threefold level has a split-off energy of 393 meV. That doesn't count as a value, since levels so far apart may be unrelated, and fit by chance.", "Without the coupling, the conduction edge isn't a threefold level that lies clear of the other bands, so it gets no split-off energy.", "The remaining notes are on the crystal's structure and ground state.", "The crystal lies 98 meV per atom above another structure of this formula, one built by analogy with a form of Pm₂Se₃, in space group Pnma."]}, "run_times": {"this_property": ["r²SCAN single point, 2 runs (5 atoms): 4 s (75 k-points) and 12 s (288 k-points) on 4 vCPUs (Intel Xeon).", "r²SCAN single point with band energies, 3 runs (5 atoms, 75 k-points): from 5 s (bands at 32 k-points) to 11 s (bands at 68 k-points) on 4 vCPUs (Intel Xeon), summing to 21 s.", "r²SCAN+SOC single point with band energies (5 atoms, 75 k-points, with a search for the band edges over many further k-points): 9 s on 16 vCPUs (Intel Xeon).", "Together these used 4.9 vCPU-minutes."]}}